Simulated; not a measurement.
{"formula": "CoPt3", "space_group": "Pm-3m", "property": "formation and cohesive energy", "units": {"formation energy": "eV per atom", "cohesive energy": "eV per atom"}, "notes": ["The measured volume is a single paper's, mostly at room temperature, and other papers' can differ from it by 1 or 2%.", "These energies are for 0 K, without zero-point motion, and without spin–orbit coupling unless their method names it.", "The starting structure is a measured one from the Crystallography Open Database, with 4 atoms in the primitive cell.", "Each ground state has the lowest of a few collinear magnetic orders, which needn't be the real crystal's.", "A method without structure_from relaxed the crystal itself. Its time sums all of its runs on this crystal, with any search of magnetic orders. A method with structure_from starts from that ground state, whose runs its time leaves out, and so does one with relaxed_again_from, which then relaxes the crystal by its own method. Runs on elements and free atoms, which many crystals share, are mostly left out too. Machines differ, so like runs' times can differ severalfold. K-points are counted before symmetry."], "calculated": {"the local density approximation": [{"method": "LDA", "program": "our DFT code", "notes": ["Its PAW files were made for PBE, and in tests two programs' LDA formation energies typically differed by 0.01 eV per atom, and by 0.02 in oxides."], "values": {"formation energy": -0.036}, "volume_above_measured_percent": -2.3, "magnetic_order": "ferromagnetic", "vCPU_hours": 0.16, "longest_run": "Our DFT code, LDA single point (16 atoms, 256 k-points, spin-polarised, light settings): 26 s on 4 vCPUs (Intel Xeon)"}], "GGAs": [{"method": "AM05", "program": "VASP 6.6.1", "values": {"formation energy": -0.049}, "volume_above_measured_percent": -0.6, "magnetic_order": "ferromagnetic"}, {"method": "BLYP", "program": "our DFT code", "values": {"formation energy": -0.064}, "volume_above_measured_percent": 10.7, "magnetic_order": "antiferromagnetic, undecided", "vCPU_hours": 0.41, "longest_run": "Our DFT code, BLYP single point with band energies (8 atoms, 1,728 k-points, bands at 178 k-points, spin-polarised): 23 s on 16 vCPUs (Intel Xeon)"}, {"method": "PBE", "program": "our DFT code", "values": {"formation energy": -0.06}, "volume_above_measured_percent": 4.4, "magnetic_order": "antiferromagnetic, undecided", "vCPU_hours": 0.26, "longest_run": "Our DFT code, PBE single point (16 atoms, 216 k-points, spin-polarised, light settings): 35 s on 4 vCPUs (Intel Xeon)"}, {"method": "PBEsol", "program": "our DFT code", "values": {"formation energy": -0.048}, "volume_above_measured_percent": 0.0, "magnetic_order": "ferromagnetic", "vCPU_hours": 0.21, "longest_run": "Our DFT code, PBEsol single point (8 atoms, 1,728 k-points, spin-polarised): 33 s on 4 vCPUs (Intel Xeon)"}, {"method": "revPBE", "program": "our DFT code", "values": {"formation energy": -0.07}, "volume_above_measured_percent": 5.9, "magnetic_order": "antiferromagnetic", "vCPU_hours": 0.37, "longest_run": "Our DFT code, revPBE single point (8 atoms, 1,728 k-points, spin-polarised): 36 s on 4 vCPUs (Intel Xeon)"}, {"method": "RPBE", "program": "our DFT code", "values": {"formation energy": -0.074}, "volume_above_measured_percent": 6.5, "magnetic_order": "antiferromagnetic", "vCPU_hours": 0.58, "longest_run": "Our DFT code, RPBE single point with band energies (8 atoms, 1,728 k-points, bands at 186 k-points, spin-polarised): 67 s on 16 vCPUs (AMD EPYC)"}], "GGAs with dispersion forces": [{"method": "BEEF-vdW", "program": "VASP 6.6.1", "values": {"formation energy": -0.057}, "volume_above_measured_percent": 6.8, "magnetic_order": "ferromagnetic, undecided", "notes_on_the_results": {"notes": ["Its formation energy is from ferromagnetic hcp Co (space group P6_3/mmc) and fcc Pt (space group Fm-3m, ferromagnetic in BEEF-vdW, unlike the real metal)."]}}, {"method": "optB86b-vdW", "program": "VASP 6.6.1", "values": {"formation energy": -0.05}, "volume_above_measured_percent": 2.2, "magnetic_order": "ferromagnetic"}, {"method": "optB88-vdW", "program": "VASP 6.6.1", "values": {"formation energy": -0.052}, "volume_above_measured_percent": 4.5, "magnetic_order": "ferromagnetic, undecided"}, {"method": "PBE+D3", "program": "our DFT code", "values": {"formation energy": -0.048}, "volume_above_measured_percent": 1.0, "magnetic_order": "ferromagnetic, undecided", "vCPU_hours": 0.2, "longest_run": "Our DFT code, PBE+D3 single point (16 atoms, 216 k-points, spin-polarised, light settings): 33 s on 4 vCPUs (Intel Xeon)"}, {"method": "rev-vdW-DF2", "program": "VASP 6.6.1", "values": {"formation energy": -0.049}, "volume_above_measured_percent": 2.8, "magnetic_order": "ferromagnetic"}, {"method": "revPBE+D3", "program": "our DFT code", "values": {"formation energy": -0.047}, "volume_above_measured_percent": -0.4, "magnetic_order": "antiferromagnetic, undecided", "vCPU_hours": 0.26, "longest_run": "Our DFT code, revPBE+D3 single point (16 atoms, 216 k-points, spin-polarised, light settings): 34 s on 4 vCPUs (Intel Xeon)"}, {"method": "vdW-DF-cx", "program": "VASP 6.6.1", "values": {"formation energy": -0.048}, "volume_above_measured_percent": 0.8, "magnetic_order": "ferromagnetic"}, {"method": "vdW-DF2", "program": "VASP 6.6.1", "values": {"formation energy": -0.058}, "volume_above_measured_percent": 15.7, "magnetic_order": "ferromagnetic"}, {"method": "vdW-DF3-opt2", "program": "VASP 6.6.1", "values": {"formation energy": -0.048}, "volume_above_measured_percent": 2.2, "magnetic_order": "ferromagnetic"}], "meta-GGAs": [{"method": "LAK", "program": "VASP 6.6.1", "values": {"formation energy": -0.168}, "volume_above_measured_percent": 8.4, "magnetic_order": "ferromagnetic", "notes_on_the_results": {"notes": ["Its formation energy is from ferromagnetic fcc Co (space group Fm-3m; LAK puts this form 66 meV per atom lower than hcp Co) and fcc Pt (space group Fm-3m, ferromagnetic in LAK, unlike the real metal)."]}}, {"method": "MS2", "program": "VASP 6.6.1", "notes": ["In our tests on magnetic metals, MS2's runs in VASP on one structure settled in states up to 0.17 eV per atom apart."], "values": {"formation energy": -0.173}, "volume_above_measured_percent": 0.9, "magnetic_order": "ferromagnetic, undecided", "notes_on_the_results": {"notes": ["Its formation energy is from ferromagnetic fcc Co (space group Fm-3m, not its usual form) and fcc Pt (space group Fm-3m)."]}}, {"method": "revTPSS", "program": "VASP 6.6.1", "notes": ["In our tests this functional took one or more elements, which it isn't run on, to energies that seem too low by over 0.1 eV per atom. A compound could do the same."], "values": {"formation energy": -0.068}, "volume_above_measured_percent": 0.7, "magnetic_order": "ferromagnetic, undecided"}, {"method": "r²SCAN", "program": "our DFT code", "values": {"formation energy": -0.134, "cohesive energy": 5.58}, "volume_above_measured_percent": 3.2, "magnetic_order": "ferromagnetic", "vCPU_hours": 0.64, "longest_run": "Our DFT code, r²SCAN single point (8 atoms, 810 k-points, spin-polarised): 58 s on 16 vCPUs (Intel Xeon)", "notes_on_the_results": {"notes": ["Its formation energy is from ferromagnetic fcc Co (space group Fm-3m, lower in r²SCAN than its usual form) and fcc Pt (space group Fm-3m)."]}}, {"method": "r²SCAN+D3", "program": "our DFT code", "values": {"formation energy": -0.127}, "volume_above_measured_percent": 1.7, "magnetic_order": "ferromagnetic", "vCPU_hours": 0.48, "longest_run": "Our DFT code, r²SCAN+D3 single point (8 atoms, 810 k-points, spin-polarised): 48 s on 16 vCPUs (Intel Xeon)"}, {"method": "r²SCAN+D4", "program": "our DFT code", "values": {"formation energy": -0.129}, "volume_above_measured_percent": 2.3, "magnetic_order": "ferromagnetic", "vCPU_hours": 0.58, "longest_run": "Our DFT code, r²SCAN+D4 single point (8 atoms, 810 k-points, spin-polarised): 54 s on 16 vCPUs (Intel Xeon)"}, {"method": "r²SCAN+rVV10", "program": "our DFT code", "values": {"formation energy": -0.127, "cohesive energy": 5.97}, "volume_above_measured_percent": 1.9, "magnetic_order": "ferromagnetic", "vCPU_hours": 0.43, "longest_run": "Our DFT code, r²SCAN+rVV10 single point (8 atoms, 810 k-points, spin-polarised): 32 s on 16 vCPUs (AMD EPYC)", "notes_on_the_results": {"notes": ["Its formation energy is from ferromagnetic fcc Co (space group Fm-3m, lower in r²SCAN+rVV10 than its usual form) and fcc Pt (space group Fm-3m)."]}}, {"method": "r²SCAN+rVV10, corrected for spin–orbit coupling", "program": "our DFT code", "structure_from": "r²SCAN+rVV10", "spin_orbit_shift_from": {"formation energy": "r²SCAN+rVV10+SOC in our DFT code"}, "values": {"formation energy": -0.112}, "vCPU_hours": 0.95, "longest_run": "Our DFT code, r²SCAN+rVV10+SOC single point with density of states (4 atoms, 2,916 k-points): 3.5 min on 16 vCPUs (Intel Xeon)", "notes_on_the_results": {"notes": ["Its formation energy is from ferromagnetic fcc Co (space group Fm-3m, lower in r²SCAN+rVV10 than its usual form) and fcc Pt (space group Fm-3m)."]}}, {"method": "r²SCAN, corrected for spin–orbit coupling", "program": "our DFT code", "structure_from": "r²SCAN", "spin_orbit_shift_from": {"formation energy": "r²SCAN+SOC in our DFT code"}, "values": {"formation energy": -0.119}, "vCPU_hours": 0.37, "longest_run": "Our DFT code, r²SCAN+SOC single point with density of states (4 atoms, 2,916 k-points): 83 s on 16 vCPUs (AMD EPYC)", "notes_on_the_results": {"notes": ["Its formation energy is from ferromagnetic fcc Co (space group Fm-3m, lower in r²SCAN than its usual form) and fcc Pt (space group Fm-3m)."]}}], "hybrid functionals": [{"method": "B3LYP", "program": "our DFT code", "values": {"formation energy": -0.285}, "volume_above_measured_percent": 9.7, "magnetic_order": "ferromagnetic", "vCPU_hours": 11, "longest_run": "Our DFT code, B3LYP single point (8 atoms, 216 k-points, spin-polarised): 12 min on 16 vCPUs (Intel Xeon)", "notes_on_the_results": {"notes": ["Its formation energy is from ferromagnetic fcc Co (space group Fm-3m; B3LYP puts this form 191 meV per atom lower than hcp Co) and fcc Pt (space group Fm-3m, ferromagnetic in the lowest state that our search found in B3LYP, unlike the real metal)."]}}, {"method": "HSE06", "program": "our DFT code", "values": {"formation energy": -0.329}, "volume_above_measured_percent": 4.2, "magnetic_order": "ferromagnetic", "vCPU_hours": 6.8, "longest_run": "Our DFT code, HSE06 relaxation (8 atoms, 216 k-points, spin-polarised, 5 steps): 9.8 min on 16 vCPUs (Intel Xeon)", "notes_on_the_results": {"notes": ["Its formation energy is from ferromagnetic fcc Co (space group Fm-3m; HSE06 puts this form 146 meV per atom lower than hcp Co) and fcc Pt (space group Fm-3m, ferromagnetic in the lowest state that our search found in HSE06, unlike the real metal; the moments lower it by about 40 meV per atom)."]}}, {"method": "HSE06+D3", "program": "our DFT code", "values": {"formation energy": -0.3}, "volume_above_measured_percent": 0.0, "magnetic_order": "ferromagnetic", "vCPU_hours": 6.0, "longest_run": "Our DFT code, HSE06+D3 relaxation (8 atoms, 216 k-points, spin-polarised, 5 steps): 7.2 min on 16 vCPUs (AMD EPYC)", "notes_on_the_results": {"notes": ["Its formation energy is from ferromagnetic fcc Co (space group Fm-3m; HSE06+D3 puts this form 180 meV per atom lower than hcp Co) and fcc Pt (space group Fm-3m, ferromagnetic in the lowest state that our search found in HSE06+D3, unlike the real metal; the moments lower it by about 40 meV per atom)."]}}, {"method": "HSEsol", "program": "our DFT code", "values": {"formation energy": -0.295}, "volume_above_measured_percent": 1.4, "magnetic_order": "ferromagnetic", "vCPU_hours": 5.8, "longest_run": "Our DFT code, HSEsol relaxation (8 atoms, 216 k-points, spin-polarised, 5 steps): 9.9 min on 16 vCPUs (Intel Xeon)", "notes_on_the_results": {"notes": ["Its formation energy is from ferromagnetic fcc Co (space group Fm-3m; HSEsol puts this form 172 meV per atom lower than hcp Co) and fcc Pt (space group Fm-3m, ferromagnetic in the lowest state that our search found in HSEsol, unlike the real metal)."]}}, {"method": "PBE0", "program": "our DFT code", "values": {"formation energy": -0.337}, "volume_above_measured_percent": 4.3, "magnetic_order": "ferromagnetic", "vCPU_hours": 9.0, "longest_run": "Our DFT code, PBE0 relaxation (8 atoms, 216 k-points, spin-polarised, 5 steps): 17 min on 16 vCPUs (Intel Xeon)", "notes_on_the_results": {"notes": ["Its formation energy is from ferromagnetic fcc Co (space group Fm-3m; PBE0 puts this form 130 meV per atom lower than hcp Co) and fcc Pt (space group Fm-3m, ferromagnetic in the lowest state that our search found in PBE0, unlike the real metal)."]}}, {"method": "r²SCAN0", "program": "our DFT code", "values": {"formation energy": -0.422}, "volume_above_measured_percent": 3.8, "magnetic_order": "ferromagnetic", "vCPU_hours": 7.9, "longest_run": "Our DFT code, r²SCAN0 relaxation (8 atoms, 216 k-points, spin-polarised, 4 steps): 9.1 min on 16 vCPUs (AMD EPYC)", "notes_on_the_results": {"notes": ["Its formation energy is from hcp Co (space group P6_3/mmc, antiferromagnetic in the lowest state that our search found in r²SCAN0, unlike the real metal) and fcc Pt (space group Fm-3m, ferromagnetic in the lowest state that our search found in r²SCAN0, unlike the real metal)."]}}, {"method": "r²SCANh", "program": "our DFT code", "values": {"formation energy": -0.241}, "volume_above_measured_percent": 3.4, "magnetic_order": "ferromagnetic", "vCPU_hours": 6.2, "longest_run": "Our DFT code, r²SCANh relaxation (8 atoms, 216 k-points, spin-polarised, 4 steps): 8.0 min on 16 vCPUs (Intel Xeon)", "notes_on_the_results": {"notes": ["Its formation energy is from ferromagnetic fcc Co (space group Fm-3m; r²SCANh puts this form 136 meV per atom lower than hcp Co) and fcc Pt (space group Fm-3m, ferromagnetic in the lowest state that our search found in r²SCANh, unlike the real metal)."]}}, {"method": "HSE06, corrected for spin–orbit coupling", "program": "our DFT code", "structure_from": "HSE06", "spin_orbit_shift_from": {"formation energy": "r²SCAN+SOC in our DFT code"}, "values": {"formation energy": -0.313}, "vCPU_hours": 0.49, "longest_run": "Our DFT code, r²SCAN+SOC single point with density of states (4 atoms, 2,916 k-points): 1.9 min on 16 vCPUs (Intel Xeon)", "notes_on_the_results": {"notes": ["Its formation energy is from ferromagnetic fcc Co (space group Fm-3m; HSE06 puts this form 146 meV per atom lower than hcp Co) and fcc Pt (space group Fm-3m, ferromagnetic in the lowest state that our search found in HSE06, unlike the real metal; the moments lower it by about 40 meV per atom)."]}}]}, "without_a_value": [{"methods": ["rVV10 in VASP"], "why": "It gave no result. The structure did not settle into a minimum."}, {"methods": ["r²SCAN in VASP"], "why": "It gave no result. The electrons settled in another state when the bands were calculated."}, {"methods": ["PBE+U in our DFT code"], "why": "Our set-up doesn't run it: PBE+U's Hubbard U and elements' energies were fitted to oxides, and don't hold in an alloy."}, {"methods": ["SCAN in VASP"], "why": "Our set-up doesn't run it."}]}